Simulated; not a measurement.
{"formula": "IrOF2", "space_group": "Pca2_1", "property": "dielectric response", "method": {"name": "PBEsol+U (U = 2.5 eV on Ir) perturbation theory, at 0 K", "program": "dft", "known_error": "In our tests of PBEsol on magnetic insulators, nearly all with a U, the electronic permittivity was typically 17% above the measured one (17 crystals, whose mean errors ran from 5 to 40%), and the static one typically 15% off, mostly too high, and at worst by about 43% (19, many measured at room temperature), but no tested crystal was made of layers or chains or had a moment on a 4d or 5d metal."}, "notes": ["HSE06, or a U, can also open a gap in a crystal that is really a metal, and an insulator's response then doesn't apply to it.", "The remaining notes are on the crystal's structure and ground state.", "Without a U, r²SCAN+rVV10 can turn an insulating oxide or halide with moments into a metal.", "The magnetic orders were compared without spin–orbit coupling, which is strong on Ir, and can change which is lowest.", "r²SCAN+rVV10 can give a metal moments that are too large, or that the real one lacks, and can choose the wrong order."], "caution": "Some of these results are doubtful; see the notes after them.", "values": {"static_permittivity": null, "electronic_permittivity": null, "ionic_permittivity": null, "refractive_index": null, "principal_refractive_indices": null, "birefringence": null, "reflectance_below_the_gap": null, "electronic_polarisability_Å3_per_formula_unit": null, "static_permittivity_tensor": null, "electronic_permittivity_tensor": null, "born_charges_e": null, "infrared_active_frequencies_cm-1": null, "permittivity_that_each_adds": null, "other_optical_frequencies_cm-1": null, "highest_polar_longitudinal_frequency_cm-1": null}, "structure": {"cell": {"a": 4.922, "b": 7.425, "c": 4.924}, "sites": [["Ir", "4a", 0.0098, 0.1593, 0], ["O", "4a", 0.1529, 0.0684, 0.3488], ["F", "4a", 0.1429, 0.3832, 0.1148], ["F", "4a", 0.1581, 0.7425, 0.1581]], "relaxed_in": "r²SCAN+rVV10", "starting_structure": "a calculated one from the Open Quantum Materials Database"}, "ground_state": {"method": "r²SCAN+rVV10", "program": "dft", "energy_above_hull_meV_per_atom": 43, "magnetic_order": "ferromagnetic", "kind_of_order_is_decided_in_this_method": false}, "notes_on_the_results": {"notes": ["No permittivity is given. In r²SCAN+rVV10 the gap is under 0.3 eV, so the crystal was relaxed again in PBEsol+U, with a U of 2.5 eV on Ir. These results are for that crystal, and the structure that is given is the one from which it began. The new cell is 8.0% larger. In PBEsol+U the crystal has no gap, so it screens a steady field completely.", "The crystal has no gap in r²SCAN+rVV10, and a separate run found one of 0.71 eV in HSE06. That gap is without spin–orbit coupling, which could narrow or close it.", "The remaining notes are on the crystal's structure and ground state.", "The magnetic order is undecided, since the lowest states are too close to rank with confidence."]}, "run_times": {"this_property": ["PBEsol+U single point, 12 runs (16 atoms, spin-polarised): from 11 s (36 k-points, light settings) to 27 s (75 k-points) on 4 vCPUs (Intel Xeon), summing to 3.6 min.", "PBEsol+U search for the lowest filling of the orbitals, 2 runs (16 atoms, 18 k-points, spin-polarised, light settings): 24 to 36 s each on 4 vCPUs (Intel Xeon).", "PBEsol+U relaxation, 3 runs (16 atoms, spin-polarised): from 43 s (480 k-points, 2 steps) to 57 s (216 k-points, 11 steps) on 16 vCPUs, summing to 2.5 min.", "PBEsol+U single point with band energies, 2 runs (16 atoms, 480 k-points, spin-polarised): 29 s (bands at 16 k-points) and 53 s (bands at 222 k-points) on 16 vCPUs (Intel Xeon).", "Together these used 80 vCPU-minutes."]}}